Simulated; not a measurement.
{"formula": "LaRh3Sb", "space_group": "Cmcm", "property": "plasma frequency and Fermi velocity", "method": {"name": "r²SCAN", "program": "The DFT code and BoltzTraP2 26.3.1", "known_error": "In our tests on 28 metals, its plasma frequencies missed the measured ones by 13% in the median and were mostly too high, most of all in the magnets Fe and FeSn, at 1.7 and 2.6 times the measured."}, "notes": ["BoltzTraP2 interpolated the bands from 469 irreducible k-points. The sums over the Fermi surface are at 300 K, without spin–orbit coupling. The plasma frequency is Drude's, unscreened. All electrons are taken to have one mean free path λ, which isn't calculated. Correlations that make electrons heavier are left out."], "values": {"plasma_frequency_eV": 3.26, "rms_fermi_velocity_1e5_m_per_s": 3.51, "resistivity_times_mean_free_path_1e-16_ohm_m2": 18.1, "lowest_plasma_frequency_eV": 2.51, "highest_plasma_frequency_eV": 3.58, "resistivity_times_mean_free_path_along_best_axis_1e-16_ohm_m2": 15.0, "resistivity_times_mean_free_path_along_worst_axis_1e-16_ohm_m2": 29.0}, "structure": {"cell": {"a": 6.051, "b": 12.401, "c": 5.121}, "sites": [["La", "4c", 0, 0.4038, 0.25], ["Rh", "4a", 0, 0, 0], ["Rh", "8g", 0.2186, 0.1627, 0.25], ["Sb", "4c", 0, 0.8146, 0.25]], "relaxed_in": "r²SCAN", "starting_structure": "a calculated one from the Alexandria database"}, "ground_state": {"method": "r²SCAN", "program": "dft", "energy_above_hull_meV_per_atom": 73, "magnetic_order": "none"}, "notes_on_the_results": {"notes": ["The plasma frequency is 3.58 eV along a, 3.56 along c and 2.51 along b, with a root mean square of 3.26. On their own k-mesh, these sums have 0.63 states per eV and atom at the Fermi level.", "The resistivity times λ is 15.0 × 10⁻¹⁶ Ω m² along c, 15.4 along a and 29.0 along b, with a harmonic mean of 18.1."]}, "run_times": {"this_property": ["r²SCAN single point with band energies, 5 runs (10 atoms, 240 k-points): from 13 s (bands at 80 k-points) to 31 s (bands at 320 k-points) on 16 vCPUs, summing to 1.7 min.", "BoltzTraP2, band interpolation and Boltzmann transport, 3 runs (10 atoms): from 2 s (5 bands, 80 irreducible k-points) to 3 s (6 bands, 469 irreducible k-points) on 4 vCPUs (AMD EPYC), summing to 7 s.", "Together these used 27 vCPU-minutes."]}}